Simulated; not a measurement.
{"formula": "BiCrTeO6", "space_group": "P-31c", "property": "orbital make-up of the electronic states", "method": {"name": "r²SCAN+U (U = 1 eV on Cr), with Löwdin's projections of the states", "program": "our DFT code", "known_error": "In our tests on eleven compounds of Cr to Ni, VASP's U, which acts on other orbitals than our DFT code's, gave the d states 1 to 9 points more of the valence edge, in one made the lowest empty state another band's, and moved the d states' centre up by up to 0.4 eV and the anion's p down by up to 0.6 in the five where those were compared, while another choice of orbitals often changes a share by 10 to 60% of itself."}, "notes": ["Our DFT code projects the states on free atoms' orbitals, made orthogonal by Löwdin's method, and our own script averages over energy, so counts and shares are approximate.", "A shell's centre is the mean energy of the middle 80% of its filled states, over all its element's atoms, and its marks are the means around their 10% and 90% points. Its count includes its share of the bonds, so a formally empty shell has one too.", "What a shell has below the lowest energy that is counted, as in the 2s bands of N, O and F, is left out, so its count can be short.", "Energies are from the valence-band top, and states are counted down to −12 eV, or −17 for Bi 6s and Te 5s. A shell may have gaps between its marks, so its centre is a mean and needn't be a level. Weight in a distant band can pull a mark far out, and the centre too.", "The U lowers the filled states of the shell that it acts on and raises the empty ones, so these figures depend on its size.", "The shares of the highest filled and the lowest empty state are means over any states that are degenerate with them. Those within 0.3 eV can differ, since a flatter band nearby can outweigh that state.", "The rest of the states lies in shells that aren't named, such as most elements' outer s, or in no orbital, as between the atoms. Most metals' empty p shells aren't projected on, so their neighbours' counts and shares take in part of that weight.", "These states are calculated without spin–orbit coupling, which would split Bi 6p and Te 5p.", "The remaining notes are on the crystal's structure and ground state.", "In our tests on oxides, the gap in r²SCAN with a U missed measured ones by 0.5 eV on average, and was about as often too wide as too narrow.", "With spin–orbit coupling a gap in r²SCAN+U is usually too narrow, so it needn't be nearer the real one than the gap without.", "r²SCAN+U can choose the wrong magnetic order, or give one to a crystal that really has none."], "caution": "The crystal's structure or ground state is in some doubt; see the notes after the results.", "values": {"filled_shells": {"Bi 6s": {"electrons_per_atom": 1.9, "centre_eV": -8.5, "lower_mark_eV": -11.0, "upper_mark_eV": -1.2}, "Bi 6p": {"electrons_per_atom": 1.2, "centre_eV": -4.63, "lower_mark_eV": -7.0, "upper_mark_eV": -2.4}, "Cr 3d": {"electrons_per_atom": 4.1, "centre_eV": -2.04, "lower_mark_eV": -5.3, "upper_mark_eV": -0.2}, "Te 5s": {"electrons_per_atom": 0.7, "centre_eV": -10.08, "lower_mark_eV": -11.1, "upper_mark_eV": -6.7}, "Te 5p": {"electrons_per_atom": 1.2, "centre_eV": -6.14, "lower_mark_eV": -6.7, "upper_mark_eV": -3.9}, "O 2p": {"electrons_per_atom": 5.0, "centre_eV": -3.4, "lower_mark_eV": -6.7, "upper_mark_eV": -1.4}}, "shares_within_0.3_eV_of_the_valence_band_top_percent": {"Cr 3d": 52, "O 2p": 41, "Bi 6s": 2, "Bi 6p": 1, "Te 5p": 1, "Te 5s": 1, "the rest": 3}, "shares_within_0.3_eV_of_the_conduction_band_bottom_percent": {"Bi 6p": 25, "O 2p": 24, "Cr 3d": 20, "Te 5s": 17, "Te 5p": 1, "the rest": 13}, "shares_of_the_highest_filled_state_percent": {"Cr 3d": 46, "O 2p": 44, "Bi 6s": 5, "the rest": 3}, "shares_of_the_lowest_empty_state_percent": {"Bi 6p": 30, "O 2p": 21, "Cr 3d": 18, "Te 5s": 16, "Te 5p": 1, "the rest": 14}}, "structure": {"cell": {"a": 5.179, "c": 9.972}, "sites": [["Bi", "2b", 0, 0, 0], ["Cr", "2c", "1/3", "2/3", 0.25], ["Te", "2d", "2/3", "1/3", 0.25], ["O", "12i", 0.008, 0.3732, 0.6426]], "relaxed_in": "r²SCAN+U (U = 1 eV on Cr)", "starting_structure": "a calculated one from the Materials Project"}, "ground_state": {"method": "r²SCAN+U", "program": "our DFT code", "energy_above_hull_meV_per_atom": 0, "magnetic_order": "antiferromagnetic"}, "notes_on_the_results": {"notes": ["The remaining notes are on the crystal's structure and ground state.", "The ground state's band edges weren't searched for again with spin–orbit coupling, so its gap with that may be too wide."]}, "run_times": {"this_property": ["Our DFT code, r²SCAN+U single point with density of states (36 atoms, 45 k-points, 462-point k-mesh for the density of states, spin-polarised): 5.4 min on 16 vCPUs (AMD EPYC)."]}}